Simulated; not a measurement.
{"formula": "PtAu2Sn2Sb2", "space_group": "C2/m", "property": "optical response and colour of a metal", "method": {"name": "r²SCAN", "program": "dft", "known_error": "In our tests on 21 metals, its reflectance near 633 nm missed the measured one by 4 percentage points in the median, but by 19 to 28 in copper, TiN and AuAl₂, and in an earlier test by 38 in VN."}, "notes": ["The spectrum is that of independent particles, without local fields or spin–orbit coupling. The free electrons' damping isn't calculated, but taken as 0.1 eV. The transitions between bands are smeared by 0.1 eV, and their lifetimes, which would smooth peaks and dips, are left out.", "A reflectance is a flat surface's at normal incidence, and the colour is that of its mirror reflection in daylight. They and ε are means over polarisations. The film is free-standing and has that mean ε, and the sunlight is AM1.5G. The sphere is far smaller than the wavelength, and a value for a range is a mean over photon energy.", "r²SCAN puts the filled d bands of Au too high, so any transitions from them begin too low, in a true metal by some tenths of an eV.", "The lowest plasmon is taken as the first energy at which ε₁ rises through zero with an ε₂ under 2, or under 5 if that zero is sharp. The strongest peak of energy loss can lie far higher. Over 8 eV ε₁ often grazes zero, so the plasmon can be many eV wide, and another zero could have counted. Its energy hasn't been tested against measurement."], "values": {"unscreened_plasma_energy_of_free_electrons_eV": 5.65, "least_unscreened_plasma_energy_over_polarisations_eV": 4.48, "polarisation_of_plasmon_and_onset": "in the direction in which the crystal conducts best", "lowest_plasmon_eV": 14.89, "interband_onset_eV": null, "reflectance_percent": {"450 nm": 68, "550 nm": 66, "633 nm": 66, "650 nm": 66}, "permittivity_at_633_nm": {"ε1": -11, "ε2": 25}, "interband_ε2": {"0.5 eV": 75, "0.75 eV": 51, "1 eV": 44, "1.25 eV": 39, "1.5 eV": 32, "2 eV": 24, "3 eV": 12, "5 eV": 5.1}, "plasmonic_quality_−ε1/ε2_at_633_nm": 0.43, "colour_CIELAB": {"L*": 85, "a*": 0, "b*": -1, "C*": 1}, "sunlight_absorbed_by_an_opaque_piece_percent": 31, "daylight_through_a_10_nm_film_percent": 18, "width_of_hyperbolic_range_eV": 0.0, "absorption_of_a_small_sphere_in_water_um2_per_um3": {"400 to 700 nm": 12, "700 to 1350 nm": 3.7}, "mean_interband_ε2_from_800_to_2500_nm": 46}, "structure": {"cell": {"a": 12.838, "b": 4.296, "c": 7.016, "beta": 122.46}, "sites": [["Pt", "2a", 0, 0, 0], ["Au", "4i", 0.2702, 0, 0.285], ["Sn", "4i", 0.373, 0, 0.0255], ["Sb", "4i", 0.1028, 0, 0.4525]], "relaxed_in": "r²SCAN", "starting_structure": "a calculated one from the Alexandria database"}, "ground_state": {"method": "r²SCAN", "program": "dft", "energy_above_hull_meV_per_atom": 77, "magnetic_order": "none"}, "notes_on_the_results": {"notes": ["The free electrons' plasma energy is 5.65 eV (6.3 along b, 6.0 at 12° from c and 4.5 at 44° from a). The plasmon is given for light polarised in the direction in which the crystal conducts best. With the transitions between bands, the lowest plasmon lies at 14.89 eV, where that polarisation's ε₁ rises through zero and ε₂, with the free electrons' part, is 0.94.", "For light polarised in the direction in which the crystal conducts best, the ε₂ of the transitions between bands is already over 1 at 0.3 eV, the lowest energy that is looked at, so no onset is given. A clear window, in which it stays under 1 just above the plasmon, is looked for only where the plasmon lies under 5 eV.", "At 633 nm, by axis, ε is −22 + 25i at 29° from c, −10 + 27i along b and −0.24 + 24i at 61° from a. Depending on the polarisation, the reflectance runs from 57 to 75%, a contrast of 18 points.", "The absorption of a small sphere of it in water has no strong, clear peak between 0.5 and 5 eV, but rises to 102 μm² per μm³ by 5 eV. The sphere's plasmon needs ε₁ near −3.5 and a small ε₂.", "From 0.98 eV to 1.11 eV, ε₁ is negative for one polarisation and positive for another. But to count as hyperbolic it has to be larger in size than ε₂ in both, and no such range is 0.05 eV wide. Within that stretch it comes nearest at 1.04 eV, where ε is −26 + 38i along b and 2.0 + 39i at 58° from a."]}, "run_times": {"this_property": ["r²SCAN single point with independent-particle optics (7 atoms, 360 k-points, 110 bands, k·p interpolation between the k-points): 1.7 min on 4 vCPUs (AMD EPYC)."]}}